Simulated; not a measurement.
{"formula": "CrV2O6", "space_group": "P-1", "property": "relaxed structure and formation energy", "method": {"name": "r²SCAN+U (U = 1 eV on Cr and 1 eV on V)", "program": "dft", "known_error": "On oxides and halides with a U in our tests, it missed measured formation enthalpies by 0.03 eV per atom and volumes by 1% on average. Its competing phases and elements may have used any of our builds. Put on one zero, their energies agreed within 0.13 meV per atom in nine of ten, but about one magnetic run in fifty ended in another state."}, "notes": ["A learned potential took the relaxation's first steps, and DFT finished it. No distortion of lower symmetry was looked for, except any that an order of spins or orbitals brings, so the crystal may be unstable against one.", "The hull is built from a list of measured and predicted phases of these elements, in the same method. Most of those were relaxed by a learned potential and then loosely by DFT, which in a few left the potential's cell as it was.", "The energies of the metals with a U, and of O₂, F₂ and Cl₂, each have a shift that is fitted to measured formation enthalpies.", "A label such as V1 counts that element's sites, in the structure's order.", "The formation energy is relative to Cr's fitted energy, V's fitted energy and O₂'s fitted energy.", "The relaxed crystal is itself among the listed phases, one from the Materials Project.", "Its gap is called direct or indirect in the zone of the magnetic cell, which is twice as large as the crystal's primitive cell and folds its bands.", "In our tests on oxides, the gap in r²SCAN with a U missed measured ones by 0.5 eV on average, and was about as often too wide as too narrow.", "r²SCAN+U can choose the wrong magnetic order, or give one to a crystal that really has none."], "caution": "Some of these results are doubtful; see the notes after them.", "structure": {"cell": {"a": 5.427, "b": 6.635, "c": 6.921, "alpha": 83.67, "beta": 77.8, "gamma": 71.57}, "sites": [["Cr", "2i", 0.2466, 0.0814, 0.4172], ["V", "2i", 0.2508, 0.611, 0.2872], ["V", "2i", 0.3056, 0.1666, 0.8946], ["O", "2i", 0.0385, 0.6755, 0.1251], ["O", "2i", 0.1415, 0.8076, 0.4648], ["O", "2i", 0.2661, 0.3682, 0.3917], ["O", "2i", 0.2752, 0.0412, 0.1284], ["O", "2i", 0.3663, 0.0349, 0.6695], ["O", "2i", 0.4377, 0.3933, 0.8376]], "relaxed_in": "r²SCAN+U (U = 1 eV on Cr and 1 eV on V)", "before_relaxation": {"source": "a calculated one from the Alexandria database", "space_group": "P-1", "cell": {"a": 5.531, "b": 6.761, "c": 7.105, "alpha": 83.61, "beta": 78.11, "gamma": 71.56}, "sites": [["Cr", "2i", 0.2461, 0.0817, 0.4168], ["V", "2i", 0.2461, 0.6133, 0.2863], ["V", "2i", 0.3137, 0.1627, 0.8922], ["O", "2i", 0.0332, 0.679, 0.1253], ["O", "2i", 0.1395, 0.8089, 0.4625], ["O", "2i", 0.2631, 0.3702, 0.3892], ["O", "2i", 0.2822, 0.0407, 0.1281], ["O", "2i", 0.3681, 0.0357, 0.6671], ["O", "2i", 0.4421, 0.3911, 0.8357]]}}, "values": {"formation_energy_eV_per_atom": -2.341, "energy_above_hull_meV_per_atom": 58, "band_gap_eV": 1.05, "gap_is_direct": false, "least_direct_gap_eV": 1.09, "density_g_per_cm3": 3.6, "volume_Å3_per_atom": 12.82, "magnetic_order": "antiferromagnetic", "kind_of_order_is_decided_in_this_method": true, "net_moment_μB_per_formula_unit": 0.0, "dimensions_of_bonding": 3, "is_polar": false, "nearest_neighbours_Å": {"V–O": 1.68, "Cr–O": 1.93}, "neighbours": {"Cr": "6 O at 1.93 to 2.04 Å [CrO₆ octahedron, angles 78 to 107°]", "V1": "4 O at 1.68 to 1.77 Å [VO₄ tetrahedron]", "V2": "5 O (4 at 1.74 to 1.85 and 1 at 2.24 Å) [distorted VO₅ trigonal bipyramid]", "O1 and O6": "2 V at 1.70 to 1.85 Å (127 to 141° apart)", "O2 and O5": "1 V at 1.77 to 1.79 Å and 2 Cr at 1.95 to 2.04 Å", "O3": "1 V at 1.68 Å and 1 Cr at 1.93 Å (V–O–Cr 158°)", "O4": "2 V at 1.74 and 2.24 Å and 1 Cr at 2.01 Å"}, "shortest_distances_of_other_pairs_Å": {"V–V": 3.02, "Cr–Cr": 3.04, "Cr–V": 3.05}, "lowest_mixture_of_other_formulas": [{"formula": "CrVO4", "space_group": "Cmcm", "share_of_atoms": 0.667, "formation_energy_eV_per_atom": -2.367, "structure_is_from": "the Materials Project"}, {"formula": "VO2", "space_group": "P2_1/c", "share_of_atoms": 0.333, "formation_energy_eV_per_atom": -2.465, "structure_is_from": "our own calculations"}], "energy_above_that_mixture_meV_per_atom": 58}, "notes_on_the_results": {"notes": ["Through its 6 O, Cr shares edges with 2 Cr and 1 V, and corners with 5 V. Through its 4 O, V1 shares corners with 3 Cr and 2 V (V–O–V 127 to 141°). Through its 5 O, V2 shares edges with 1 Cr and 1 V, and corners with 2 Cr and 2 V (V–O–V 127 to 141°).", "Another structure of this formula, one built by analogy with a form of CrTa₂O₆, in space group Pc, lies 28 meV per atom below the crystal. That structure has a formation energy of −2.369 eV per atom and 9.9 Å³ per atom, and is listed with 18 atoms in its primitive cell. On its own mesh of k-points, that structure's gap is 0.7 eV in r²SCAN+U (a full calculation may find another magnetic order, and a gap that differs by about 1 eV).", "Occupations of the d shells' natural orbitals, out of 1 for each spin, with U = 1 eV on Cr and 1 eV on V: Cr, majority 0.97, 0.96 × 2, 0.31, 0.30 and minority 0.23, 0.22, 0.09 × 3; V1, majority 0.37, 0.36, 0.34, 0.30, 0.28 and minority 0.35 × 2, 0.32, 0.29, 0.26; V2, majority 0.94, 0.36, 0.32, 0.27, 0.23 and minority 0.29, 0.26, 0.24, 0.18, 0.12.", "The electrons with a U may settle in several states, and this is the lowest that a search found in this cell."]}, "run_times": {"relaxation_and_ground_state": ["The learned potential PET-OMat, first guess at the structure, which DFT may not use (18 atoms): 10 s on 4 vCPUs (Intel Xeon).", "r²SCAN+U single point, 44 runs (spin-polarised): from 8 s (18 atoms, 60 k-points, light settings) to 38 s (36 atoms, 96 k-points) on 16 vCPUs (AMD EPYC), summing to 10 min.", "r²SCAN+U single point (18 atoms, 60 k-points, light settings): 30 s on 4 vCPUs (AMD EPYC).", "r²SCAN+U search for the lowest filling of the orbitals, 2 runs (spin-polarised, light settings): 23 s (36 atoms, 6 k-points) and 50 s (18 atoms, 12 k-points) on 4 vCPUs (AMD EPYC).", "r²SCAN+U relaxation (18 atoms, 90 k-points, spin-polarised, 9 steps): 53 s on 16 vCPUs (AMD EPYC).", "r²SCAN+U single point with band energies, 3 runs (36 atoms, 96 k-points, spin-polarised): from 26 s (bands at 30 k-points) to 67 s (bands at 108 k-points) on 16 vCPUs (AMD EPYC), summing to 2.3 min.", "Together these used 3.6 vCPU-hours."]}}